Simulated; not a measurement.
{"formula": "Y2InGa2", "space_group": "P4/mbm", "property": "Bader charges", "method": {"name": "r²SCAN, with Bader's analysis of the density", "program": "our DFT code", "known_error": "In our tests on over 100 crystals, our DFT code's and VASP's mean charges of an element differed by 0.01 e in the median, and by about 0.3 e at most, in perchlorates, where our DFT code's match a calculation with all the electrons."}, "notes": ["A Bader charge is not an oxidation state: in a salt it's usually smaller, and in an alloy it also counts how the atoms share the space.", "Our own script averages the atoms' charges, and gives any maximum of the density on a bond between two like atoms of a non-metal or metalloid to those atoms.", "Electrons between the atoms, as in an electride, count as an atom's unless the density has a maximum there."], "structure": {"cell": {"a": 7.213, "c": 4.398}, "sites": [["Y", "4g", 0.1735, 0.6735, 0], ["In", "2b", 0, 0, 0.5], ["Ga", "4h", 0.3762, 0.8762, 0.5]], "relaxed_in": "r²SCAN", "starting_structure": "a calculated one from the Open Quantum Materials Database"}, "values": {"mean_charges_e": {"Y": 1.56, "In": -0.64, "Ga": -1.24}, "mean_basin_volumes_Å3": {"Y": 17.2, "In": 29.4, "Ga": 25.3}}, "ground_state": {"method": "r²SCAN", "program": "our DFT code", "energy_above_hull_meV_per_atom": 0, "magnetic_order": "none"}, "run_times": {"this_property": ["Our DFT code, r²SCAN single point with Bader charges (10 atoms, 384 k-points): 25 s on 4 vCPUs (AMD EPYC)."]}}